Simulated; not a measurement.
{"subject": "Diffusion of one Ru adatom on Ta(110) with Zr in a quarter of its top layer", "series": ["Adatoms on Ta(110) with Zr in a quarter of its top layer, in which the adatom changes", "Ru adatoms on Ta(110), with a solute in a quarter of its top layer, in which the solute changes"], "method": {"r²SCAN+rVV10": "Plane-wave PAW in the DFT code, with a cutoff of 450 eV (the middle of a smooth one), 3 × 3 k-points centred on Γ, Gaussian smearing of 0.15 eV extrapolated to zero, and a dipole correction. Sites and saddles were run without spin, unless a test of each found a lower magnetic state. Each site and saddle is converged to 0.03 eV/Å on DFT's own forces, and each saddle's DFT curvature along its path is negative or nearly zero, unless a doubt says otherwise. Forces had an SCF tolerance of 1e-6 eV an atom, which is looser than the default. Each energy had the default, and the program's search for lower electronic states. In a magnetic slab that search keeps the order of the slab's moments.", "PBEsol": "Converged in the same way at its own lattice constant (-0.4%), with a cutoff of 420 eV. Its points began at r²SCAN+rVV10's, and it had no search of its own for other sites or paths.", "RPBE": "Converged in the same way at its own lattice constant (+1.4%), with a cutoff of 420 eV. Its points began at r²SCAN+rVV10's, and it had no search of its own for other sites or paths.", "search": "The learned potential PET-MAD-S v1.6.0 and then PET-OMAD-S v1.0.0, corrected to this case's 18 r²SCAN+rVV10 points, proposed the structures. From 13 unlike places it found 2 sites and traced 5 paths between sites, and 2 exchanges with one surface atom, of which DFT followed the lowest if it came within about 0.6 eV of the hops. Every energy here is DFT's, but which sites a saddle joins, and the stability of each point in other directions, rest on that corrected potential. An exchange that DFT didn't follow can still end far below the adatom's lowest site.", "left_out": "The energies have no zero-point or thermal part, and no spin–orbit coupling. The cell is neutral, and the surface has no defects but those named."}, "known_errors": ["No measurement on a strained, capped, alloyed or partly covered metal was compared. Against 87 measured barriers on flat faces, mostly of metals, r²SCAN+rVV10's median error is 26% (0.08 eV), more often too high than too low, which misses our mark of 20%. Between cases that share an adatom or a substrate and differ by over 0.1 eV, it has the right order in 169 of 186 pairs, with a mean error of 47% of the mean difference. The measurements have errors too, and those of different laboratories sometimes differ severalfold. On the 67 that all three have, the median errors are 25% in r²SCAN+rVV10, 26% in PBEsol and 19% in RPBE.", "Against 26 measured adsorption energies of metal atoms, nearly all on metals, r²SCAN+rVV10's median error is 26% (0.53 eV; always guessing the measured median gives 15%), and it binds too strongly in 21. That misses our mark of 10%.", "A harder search from other starts, begun on another potential, was made for 24 random cases of this sort. It changed none of 31 barriers by over 0.03 eV, and 2 more had a value in only one of the searches. Rearranged structures are only met by chance, and it met one over 0.1 eV below the usual search's lowest in 1 of those cases. In one its lowest site was 1.6 eV (20%) higher.", "In 15 random cases on flat metals, two more layers with a finer k-mesh and more vacuum changed barriers by a mean of 0.01 eV (2% of their mean size) and at most 0.03 eV, and adsorption energies by a mean of 0.04 eV (1% or less of their mean size) and at most 0.14 eV. In 1 case the larger cell gave no barrier. In one more the two cells' lowest sites were unlike structures, 2.8 eV apart.", "In 11 random cases on flat metals, a wider cell changed barriers by a mean of 0.01 eV (3% of their mean size) and at most 0.07 eV, and adsorption energies by a mean of 0.04 eV (1% of their mean size) and at most 0.11 eV. In one more the two cells' lowest sites were unlike structures, 1.1 eV apart."], "meanings": "An adsorption energy is from the clean slab and the free atom, and is negative where the atom binds. A barrier for hopping is the highest saddle on the lowest route that was found from the adatom's lowest site to a copy of it, less that site's energy. A structure counts as rearranged, and not as a site, if an atom of the slab has left its place, or if the adatom lies over 2 Å below where it would touch the slab from above (by covalent radii).", "doubts": ["Some of these results are doubtful; see the notes after them."], "energies_eV": {"barrier for hopping, in the easiest direction": {"r²SCAN+rVV10": 1.389, "PBEsol": 1.341, "RPBE": 1.278}, "adsorption energy": {"r²SCAN+rVV10": -7.128, "PBEsol": -7.912, "RPBE": -6.593}}, "agreement_between_methods": ["The barrier for hopping spans 0.111 eV among these 3 methods, or 8% of their mean size.", "The adsorption energy spans 1.319 eV among these 3 methods, or 18% of their mean size.", "They agree on the sign of each energy that more than one of them gives."], "rates_per_second": {"about": "At 25, 100, 250 and 400 °C, for crossing one copy of that saddle from the site that its barrier counts from, by transition-state theory with no tunnelling or recrossing. Every method takes r²SCAN+rVV10's prefactors, which treat the adatom alone, on a held slab, as a quantum harmonic oscillator. The prefactors haven't been checked against measurements, and an error of 0.1 eV in a barrier changes a rate 49-fold at 25 °C and 5.6-fold at 400 °C.", "hopping, in the easiest direction": {"prefactor": "2.7e12, 2.7e12, 2.7e12, 2.7e12 (from vibrations of 2.5, 4.1 and 6.7 THz at the site, and 3.9 and 6.7 THz across the saddle)", "r²SCAN+rVV10": "9.1e-12, 4.7e-7, 1.1e-1, 1.1e2", "PBEsol": "5.9e-11, 2.1e-6, 3.3e-1, 2.5e2", "RPBE": "6.8e-10, 1.5e-5, 1.3e0, 7.3e2", "fastest_over_slowest": "75, 32, 12, 6.8"}}, "routes_in_r²SCAN+rVV10": {"barrier for hopping, in the easiest direction": "Routes of this height span the whole plane. On the corrected potential one of them has 2 moves, of 2.3 and 3.4 Å, and advances by (-1.9, 5.4) Å."}, "sites_and_saddles_in_r²SCAN+rVV10": {"lowest site": {"place": "0.3 Å from a threefold site", "nearest_neighbours_A": "2 Ta at 2.43, 1 Ta at 2.57", "height_over_the_clean_slab's_outermost_atom_A": 1.38, "most_displaced_atom_of_the_slab": "Ta, by 0.14 Å", "adatom's_Bader_charge_e": -1.12, "adatom's_Hirshfeld_moment_muB": 0.0, "change_in_the_work_function_eV": -0.2, "atoms_around_the_adatom_A": "Ru 0.00 0.00 0.00; Ta 0.62 1.59 -1.74; Ta -1.29 -1.11 -1.74; Ta 1.64 -1.16 -1.61; Zr -2.27 1.60 -1.28; Ta -0.36 0.26 -3.98; Zr -0.32 -3.80 -1.33; Zr 3.48 1.57 -1.33"}, "saddle of the hop": {"energy_over_the_lowest_site_eV": 1.389, "place": "0.3 Å from a short bridge", "nearest_neighbours_A": "1 Ta at 2.31, 1 Zr at 2.43", "height_over_the_clean_slab's_outermost_atom_A": 1.53, "most_displaced_atom_of_the_slab": "Ta, by 0.25 Å", "adatom's_Bader_charge_e": -0.97, "adatom's_Hirshfeld_moment_muB": 0.0, "change_in_the_work_function_eV": -0.16, "adatom's_rough_share_of_the_motion_along_the_path": 0.91, "atoms_around_the_adatom_A": "Ru 0.00 0.00 0.00; Ta 1.25 -0.19 -1.94; Zr -1.86 -0.03 -1.56; Ta 0.12 2.39 -1.70; Ta -0.71 -2.62 -1.71; Ta 2.17 -2.90 -1.82"}, "other site 1": {"energy_over_the_lowest_site_eV": 0.796, "place": "0.2 Å from a long bridge (the lattice's own site)", "nearest_neighbours_A": "1 Ta at 2.38, 1 Zr at 2.50, 1 Ta at 2.76, 1 Ta at 2.84", "height_over_the_clean_slab's_outermost_atom_A": 1.46, "most_displaced_atom_of_the_slab": "Ta, by 0.17 Å", "adatom's_Bader_charge_e": -1.05, "adatom's_Hirshfeld_moment_muB": 0.0, "change_in_the_work_function_eV": -0.2, "atoms_around_the_adatom_A": "Ru 0.00 0.00 0.00; Ta 0.84 1.27 -1.83; Zr -1.16 -1.56 -1.58; Ta 1.70 -1.45 -1.63; Ta -2.00 1.17 -1.64; Ta -0.15 -0.13 -4.05"}}, "clean_surface": {"work_function_eV": {"r²SCAN+rVV10": 4.65, "PBEsol": 4.61, "RPBE": 4.34}, "top_layer's_d_band_centre_from_the_Fermi_level_eV": {"r²SCAN+rVV10": {"Ta": 1.26, "Zr": 1.73}}, "largest_Hirshfeld_moment_of_an_atom_muB": {"r²SCAN+rVV10": 0.16, "PBEsol": 0.0, "RPBE": 0.0}}, "free_atom": {"moment_muB": {"r²SCAN+rVV10": 4.0, "PBEsol": 4.0, "RPBE": 4.0}}, "notes_on_the_results": {"doubts": ["The clean slab is magnetic in r²SCAN+rVV10 (up to 0.16 μB on an atom), but not in PBEsol and RPBE. That magnetism may be an error of the functional, which its values then carry."]}, "run_times": ["r²SCAN+rVV10 relaxation of a bulk metal in the DFT code (1 atoms): 12 s on 8 vCPUs (AMD EPYC).", "r²SCAN+rVV10 relaxation of a clean slab (64 atoms): 1,816 s on 16 vCPUs (AMD EPYC).", "search for sites and paths on the learned potential PET-MAD-S v1.6.0 (65 atoms): 200 s on 8 vCPUs (AMD EPYC).", "r²SCAN+rVV10 single points that steer the search in the DFT code, 4 runs (65 atoms): 570 to 1,006 s each on 16 vCPUs (AMD EPYC, Intel Xeon).", "search for sites and paths on the learned potential PET-OMAD-S v1.0.0, corrected to the DFT points so far, 2 runs (65 atoms): 182 to 354 s each on 8 vCPUs (AMD EPYC, Intel Xeon).", "r²SCAN+rVV10 points that settle a minimum, and its search for lower states, in the DFT code, 2 runs (65 atoms): 1,446 to 1,510 s each on 16 vCPUs (AMD EPYC).", "r²SCAN+rVV10 points that settle a saddle, and its search for lower states, in the DFT code (65 atoms): 1,995 s on 16 vCPUs (Intel Xeon).", "r²SCAN+rVV10 single point of a clean slab, with the search for lower states, in the DFT code (64 atoms): 5,531 s on 16 vCPUs (AMD EPYC 9755).", "r²SCAN+rVV10 states of a free atom in the DFT code (1 atoms): 40 s on 8 vCPUs (AMD EPYC).", "r²SCAN+rVV10 single points for the adatom's vibrations in the DFT code, 2 runs (65 atoms): 382 to 516 s each on 16 vCPUs (AMD EPYC, Intel Xeon 6975P-C).", "PBEsol relaxation of a bulk metal in the DFT code (1 atoms): 8 s on 8 vCPUs (AMD EPYC).", "PBEsol relaxation of a clean slab, 2 runs (64 atoms): 82 to 1,197 s each on 16 vCPUs (AMD EPYC 9755, Intel Xeon).", "PBEsol single point of a clean slab, with the search for lower states, in the DFT code (64 atoms): 969 s on 16 vCPUs (AMD EPYC 9755).", "PBEsol states of a free atom in the DFT code (1 atoms): 14 s on 8 vCPUs (AMD EPYC).", "PBEsol points that settle a minimum, and its search for lower states, in the DFT code (65 atoms): 682 s on 16 vCPUs (Intel Xeon 6975P-C).", "PBEsol points that settle a saddle, and its search for lower states, in the DFT code (65 atoms): 1,040 s on 16 vCPUs (Intel Xeon).", "RPBE relaxation of a bulk metal in the DFT code (1 atoms): 9 s on 8 vCPUs (AMD EPYC).", "RPBE relaxation of a clean slab, 2 runs (64 atoms): 59 to 1,533 s each on 16 vCPUs (AMD EPYC 9755, Intel Xeon 6975P-C).", "RPBE single point of a clean slab, with the search for lower states, in the DFT code (64 atoms): 1,352 s on 16 vCPUs (AMD EPYC 9755).", "RPBE states of a free atom in the DFT code (1 atoms): 16 s on 8 vCPUs (AMD EPYC).", "RPBE points that settle a minimum, and its search for lower states, in the DFT code (65 atoms): 582 s on 16 vCPUs (AMD EPYC).", "RPBE points that settle a saddle, and its search for lower states, in the DFT code (65 atoms): 2,095 s on 16 vCPUs (Intel Xeon)."]}